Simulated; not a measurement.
{"formula": "Zr6RuN4", "space_group": "Cmcm", "property": "optical response and colour of a metal", "method": {"name": "r²SCAN", "program": "dft", "known_error": "In our tests on 21 metals, its reflectance near 633 nm missed the measured one by 4 percentage points in the median, but by 19 to 28 in copper, TiN and AuAl₂, and in an earlier test by 38 in VN."}, "notes": ["The spectrum is that of independent particles, without local fields or spin–orbit coupling. The free electrons' damping isn't calculated, but taken as 0.1 eV. The transitions between bands are smeared by 0.1 eV, and their lifetimes, which would smooth peaks and dips, are left out.", "A reflectance is a flat surface's at normal incidence, and the colour is that of its mirror reflection in daylight. They and ε are means over polarisations. The film is free-standing and has that mean ε, and the sunlight is AM1.5G. The sphere is far smaller than the wavelength, and a value for a range is a mean over photon energy.", "The lowest plasmon is taken as the first energy at which ε₁ rises through zero with an ε₂ under 2, or under 5 if that zero is sharp. The strongest peak of energy loss can lie far higher. Over 8 eV ε₁ often grazes zero, so the plasmon can be many eV wide, and another zero could have counted. Its energy hasn't been tested against measurement."], "values": {"unscreened_plasma_energy_of_free_electrons_eV": 3.51, "least_unscreened_plasma_energy_over_polarisations_eV": 2.4, "polarisation_of_plasmon_and_onset": "along a", "lowest_plasmon_eV": 15.7, "interband_onset_eV": null, "reflectance_percent": {"450 nm": 44, "550 nm": 56, "633 nm": 60, "650 nm": 61}, "permittivity_at_633_nm": {"ε1": -6.4, "ε2": 17}, "interband_ε2": {"0.5 eV": 67, "0.75 eV": 44, "1 eV": 41, "1.25 eV": 32, "1.5 eV": 26, "2 eV": 17, "3 eV": 9.1, "5 eV": 7.5}, "plasmonic_quality_−ε1/ε2_at_633_nm": 0.37, "colour_CIELAB": {"L*": 79, "a*": 0, "b*": 11, "C*": 11}, "sunlight_absorbed_by_an_opaque_piece_percent": 40, "daylight_through_a_10_nm_film_percent": 30, "width_of_hyperbolic_range_eV": 0.0, "absorption_of_a_small_sphere_in_water_um2_per_um3": {"400 to 700 nm": 21, "700 to 1350 nm": 4.7}, "mean_interband_ε2_from_800_to_2500_nm": 40}, "structure": {"cell": {"a": 3.275, "b": 11.057, "c": 17.297}, "sites": [["Zr", "4a", 0, 0, 0], ["Zr", "4c", 0, 0.1539, 0.25], ["Zr", "8f", 0, 0.2753, 0.5804], ["Zr", "8f", 0, 0.4579, 0.1518], ["Ru", "4c", 0, 0.8365, 0.25], ["N", "8f", 0, 0.0945, 0.1193], ["N", "8f", 0, 0.3607, 0.0381]], "relaxed_in": "r²SCAN", "starting_structure": "a calculated one from the Alexandria database"}, "ground_state": {"method": "r²SCAN", "program": "dft", "energy_above_hull_meV_per_atom": 35, "magnetic_order": "none"}, "notes_on_the_results": {"notes": ["The free electrons' plasma energy is 3.51 eV (4.1 along a, 3.8 along b and 2.4 along c). The plasmon is given for light polarised along a, where the crystal conducts best. That polarisation's ε₁ first rises through zero at 3.10 eV, but with an ε₂ of 8.1 that is too damped to count as a plasmon. The lowest zero that is sharp, or has little loss, is the plasmon at 15.70 eV.", "For light polarised along a, the ε₂ of the transitions between bands is already over 1 at 0.3 eV, the lowest energy that is looked at, so no onset is given. A clear window, in which it stays under 1 just above the plasmon, is looked for only where the plasmon lies under 5 eV.", "At 633 nm, depending on the polarisation, it reflects 64% along a, 55% along b and 60% along c, a contrast of 9 points.", "The absorption of a small sphere of it in water has no strong, clear peak between 0.5 and 5 eV, but rises to 45 μm² per μm³ by 5 eV. The sphere's plasmon needs ε₁ near −3.5 and a small ε₂.", "From 0.51 eV to 1.66 eV, ε₁ is negative for one polarisation and positive for another, and that is the widest of several such stretches. But to count as hyperbolic it has to be larger in size than ε₂ in both, and no such range is 0.05 eV wide. Within that stretch it comes nearest at 0.80 eV, where ε is −36 + 48i along a, −16 + 48i along b and 20 + 38i along c."]}, "run_times": {"this_property": ["r²SCAN single point with independent-particle optics (22 atoms, 216 k-points, 108-point k-mesh for the optics, 277 bands, k·p interpolation between the k-points): 1.8 min on 16 vCPUs (AMD EPYC)."]}}